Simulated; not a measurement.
{"formula": "Sr5Si2N6", "space_group": "C2/c", "property": "effective masses", "method": {"name": "r²SCAN without spin–orbit coupling or phonons, as the bare bands' conductivity masses, averaged over each edge's carriers at 300 K", "program": "The DFT code and BoltzTraP2 26.3.1", "known_error": "In our tests against HSE06 with spin–orbit coupling, r²SCAN's mean masses were 8% off for the electrons of 12 semiconductors and 13% off for the holes of nine, which were mostly too light."}, "notes": ["A carrier's mass is the harmonic mean over directions.", "The distance to the next band is the least at one k-point, among the states within 0.1 eV of the edge.", "Coordinates of k are in the reciprocal axes of the conventional cell.", "The remaining notes are on the crystal's structure and ground state.", "The gap in r²SCAN is typically 20 to 30% too narrow, by our tests."], "caution": "The crystal's structure or ground state is in some doubt; see the notes after the results.", "values": {"electron_mass_mₑ": 0.45, "electron_masses_by_direction_mₑ": {"along b": 0.38, "at 2° from [10−1]": 0.49, "at 18° from [101]": 0.5}, "electron_density_of_states_mass_mₑ": 0.44, "effective_density_of_conduction_states_at_300_K_per_cm3": 7.2e+18, "conduction_bottom_at": "Γ", "distance_to_the_next_conduction_band_eV": 0.57, "hole_mass_mₑ": 1.4, "hole_masses_by_direction_mₑ": {"at 17° from a": 0.72, "at 17° from the normal to the ab plane": 2.2, "along b": 4.5}, "hole_density_of_states_mass_mₑ": 1.9, "effective_density_of_valence_states_at_300_K_per_cm3": 6.7e+19, "valence_top_at": "zone-boundary point k = (1, 0, 0)", "distance_to_the_next_valence_band_eV": 0.02}, "structure": {"cell": {"a": 10.138, "b": 6.47, "c": 13.371, "beta": 100.31}, "sites": [["Sr", "4e", 0, 0.1136, 0.25], ["Sr", "8f", 0.0596, 0.2359, 0.9955], ["Sr", "8f", 0.155, 0.4233, 0.7145], ["Si", "8f", 0.2247, 0.3649, 0.4258], ["N", "8f", 0.0653, 0.4485, 0.3745], ["N", "8f", 0.1525, 0.055, 0.6437], ["N", "8f", 0.2226, 0.083, 0.4416]], "relaxed_in": "r²SCAN", "starting_structure": "a calculated one from the Materials Project"}, "ground_state": {"method": "r²SCAN", "program": "dft", "energy_above_hull_meV_per_atom": 0, "magnetic_order": "none"}, "notes_on_the_results": {"notes": ["The remaining notes are on the crystal's structure and ground state.", "Learned potentials relaxed some other structures of this formula and put them higher, and DFT didn't calculate them, so one may still be lower."]}, "run_times": {"this_property": ["r²SCAN single point with band energies, 6 runs (26 atoms, 24 k-points): from 11 s (bands at 17 k-points) to 52 s (bands at 320 k-points) on 16 vCPUs (AMD EPYC), summing to 2.8 min.", "BoltzTraP2, band interpolation and Boltzmann transport (26 atoms, 6 bands, 530 irreducible k-points): 18 s on 4 vCPUs (Intel Xeon).", "Together these used 46 vCPU-minutes."]}}